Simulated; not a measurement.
{"subject": "Ge with B on 0.781% of the Ge sites (3.4×10²⁰ cm⁻³)", "series": ["Dopants on 0.781% of the Ge sites of Ge (3.4×10²⁰ cm⁻³)", "B in Ge"], "host": {"name": "Ge", "space_group": "Fd-3m", "conventional_vectors_ang": {"a": [5.676, 0.0, 0.0], "b": [0.0, 5.676, 0.0], "c": [0.0, 0.0, 5.676]}, "about": "Its lattice was relaxed beforehand in our DFT code, with r²SCAN. Its conduction edge is taken at L, whose valleys hold nearly all of its electrons, though at this lattice most of these methods put the valley at Γ a little lower.", "conduction_edge_at": "L", "valence_edge_at": "Γ"}, "cell": {"about": "One neutral dopant in a periodic cell with the undoped lattice, so the dopants form an ordered array, all of them substitutional, with no pairs, clusters or compensating defects. It doesn't show whether so much can be dissolved, or how much of it would be active in a real sample. In particular, one neutral dopant can't form a negative DX centre by taking another's electron.", "formula": "Ge127B", "nearest_dopants_apart_ang": 16.1, "vectors_ang": [[0.0, 11.353, 11.353], [11.353, 0.0, 11.353], [11.353, 11.353, 0.0]]}, "structure": {"method": "r²SCAN in VASP 6.6.1 (our patched build), on a k-mesh of 3×3×3, through Γ, with our own optimiser. PBEsol first relaxed 6 starts with no symmetry in a cell of 64 atoms: the dopant on its site, with its neighbours moved out or in, with a bond broken in either of two ways, and shaken. r²SCAN then relaxed the lowest few there, each with the symmetry that it nearly had, and the best once more with no symmetry and a bond stretched. The lowest, and up to three others that might be lower at this concentration, were then relaxed in this cell. A form with less symmetry is taken only if it's lower by about 0.03 eV. In r²SCAN, a dopant whose valence differs from the replaced atom's began with a moment, and unless one is given lost it, or was lower without it. A hybrid's own relaxation, which wasn't run, might trap a carrier that this leaves free.", "site": "Ge site, beside 4 Ge", "point_group": "-43m", "keeps_the_site's_symmetry": true, "dopant's_move_ang": 0.0, "bonds_ang": ["Ge 2.162", "Ge 2.162", "Ge 2.162", "Ge 2.162"], "the_replaced_atom's_bonds_ang": ["Ge 2.458", "Ge 2.458", "Ge 2.458", "Ge 2.458"], "atoms_near_the_dopant_ang": ["B 0.000 0.000 0.000", "Ge -1.248 1.248 1.248", "Ge 1.248 -1.248 1.248", "Ge -1.248 -1.248 -1.248", "Ge 1.248 1.248 -1.248", "Ge 2.784 2.783 -0.018", "Ge 0.018 2.783 -2.784", "Ge -0.018 2.783 2.784", "Ge -2.784 2.783 0.018", "Ge -2.784 -2.784 -0.018", "Ge 2.784 -0.018 2.784", "Ge 0.018 -2.784 2.783", "Ge -2.784 -0.018 -2.784", "Ge -2.784 0.018 2.784", "Ge -0.018 -2.784 -2.784", "Ge 2.784 0.018 -2.784", "Ge 2.784 -2.784 0.018"]}, "lattice_strain": {"method": "r²SCAN in VASP 6.6.1 (our patched build): the doped cell's stress, less the undoped cell's and corrected for the plane waves' cutoff and the forces left on its atoms, over the host's stiffness. This is the strain that would free the cell, to first order, averaged over the dopant's orientations. It includes the free carriers' own effect. The bands below are at the undoped lattice, and the gap's further change is the undoped host's under this strain, in r²SCAN.", "known_error": "Against measured lattices, for 17 dopants in Si, Ge, diamond, GaAs, GaSb and two oxides, the median error in the strain over the dopants' density was 0.25 Å³, or 9%, with every sign right, which passed our check. In those oxides, Nb's in SrTiO₃ was 1% too large, and Sn's in In₂O₃ 37% too small. It has no layered host.", "mean_linear_strain_percent": -0.25, "linear_strain_over_the_dopants'_density_ang3": -7.32, "gap's_further_change_eV": 0.025}, "bands": {"method": "Each method is a self-consistent run in VASP 6.6.1 (our patched build) on the structure above, with a Gaussian smearing of 0.08 eV and no spin–orbit coupling. Our own script unfolds its orbitals by projecting them on the host's Bloch states. A doped cell's band edge is where most of the weight of the host's edge state has gone, so the dopant's own states may lie in the gap beyond it. Where the dopant splits degenerate states, an edge or valley is the mean of those that fold onto one k-point of the cell. Changes are from the same cell with no dopant, and an edge's own shift is against the mean potential at the cores of the host's atoms beyond the dopant's neighbours. A share on an atom is that of the weight within all the atoms' spheres. Carriers count as free where over half of their orbital (or 35%, if that gives a whole number of them) lies on the host's few states nearest the edge, or nearly all on its nearest dozen, and the edge itself holds some. Two filled orbitals that share one such state evenly count as one. The plane waves reach 330 eV, with the PAW files B_GW and Ge_GW. The undoped host's Fermi surface for that many carriers comes from fine k-meshes of its primitive cell, in the same method, at 0 K, and gives the rigid bands' values. The unfolded band's shift and slope at 4 pairs of k-points then give the values with the dopant, and those with the same carriers in a uniform background in its place. Those points lie away from the array's Bragg planes, on HSE06's surface for the nearest of 0.5, 1, 2 or 3 carriers in the cell. An ordered array also slows an orbital just by mixing in the host's states that it folds nearby, as a random alloy wouldn't. So the slope is divided by that which the same mixture of up to 14 of the nearest would have in the rigid bands. The Fermi level and the edges keep the array's repulsion between those states, except among nearly level ones, whose mean is taken. The optical mass is ne²/ε₀ωp², with ωp unscreened, so a measured plasma edge lies lower by about √ε∞. It has no enhancement by phonons. None of these functionals has the carriers' dynamical screening, which narrows a real doped crystal's gap, and only the hybrid has part of their exchange. The absorption edge is the lowest vertical transition that the carriers don't block, whether or not it's allowed, with no excitons or band tails. The band that holds no carriers is taken to shift as its edge does. The array folds host states near the valence edge onto each other, and the dopant's self-consistent potential mixes them. The scattering potential is the root-mean-square matrix element between those that first become nearly level, about 0.28 eV from the edge and 0.48 Å⁻¹ apart, times the cell's volume. Where a second band is nearly level at the same wavevector, the mean includes the element with it too, which may be zero by symmetry. In the Born approximation the rate of scattering between them goes as its square. It isn't a mobility, and says nothing of scattering between other states. It's left out where the dopant mixes them strongly with further levels.", "known_error": "The masses missed our check against measured plasma energies: for 10 pairs of host and dopant, HSE06's median error was 32%, and the meta-GGAs' 19 to 34%. In HSE06, Mo in In₂O₃ got no mass, and counts as a miss. P in Ge was within 1%, Sn in In₂O₃ about 10% too light, C in GaAs 45% too heavy, and Nb in SrTiO₃ 65% too light. Two labs' masses for Al in ZnO themselves differ by a factor of 1.8. The rise of the absorption edge, or of the Fermi level over the valence edge, missed our check: for 10 donors in oxides and GaN, HSE06's was always above the measured one, by a median of 0.24 eV, or 82%, and the meta-GGAs' by 0.23 to 0.29 eV. It had the right order in 39 of the 41 pairs of one lab's samples that differ by over 0.05 eV. The gap's narrowing by carriers missed our check: for Si in β-Ga₂O₃ and Zn in GaAs, HSE06 gave only about 12% of that inferred from measurements, and the meta-GGAs about 5%. In our tests on F in ZnO and Al in Si, a cutoff of 620 eV with finer grids moved the meta-GGAs' change of gap, Fermi level and mass by at most 1%. For Al in 54 atoms of Si, a finer k-mesh moved HSE06's by 3%, 1% and under 1%. The array's shape matters. For 147 dopants in two shapes of cell, scaled to one concentration, r²SCAN's change of gap differed by a median of 0.012 eV (28% of it), and for one in ten by over 0.04 eV, or more than its own size. Between two shapes of cell, for 120 donors and acceptors in r²SCAN, the dopant's effect on the Fermi level differed by a median of 0.006 eV (2% of its depth), and for one in ten by over 0.04 eV (9%). Its effect on the mass differed by under 4% of the mass for nine in ten.", "r²SCAN, a meta-GGA": {"k_mesh": "5×5×5, through Γ", "spin": "It was run without spin.", "outcome": "Each dopant gives 1 free hole to the host's valence band, or 3.4×10²⁰ cm⁻³.", "undoped_gap_eV": 0.448, "gap_change_eV": -0.015, "conduction_edge": {"shift_eV": 0.011, "weight_kept_percent": 99, "on_the_dopant_percent": 0.4}, "valence_edge": {"shift_eV": 0.026, "weight_kept_percent": 99, "on_the_dopant_percent": 0.7}, "next_valleys": [{"band": "conduction", "at": "Γ", "from_the_edge_when_undoped_eV": -0.062, "change_eV": -0.002}, {"band": "conduction", "at": "0.81 of the way from Γ to X", "from_the_edge_when_undoped_eV": 0.346, "change_eV": 0.007}], "free_holes": {"with_the_dopant": {"fermi_level_below_the_valence_edge_eV": 0.212, "fermi_level_below_the_conduction_edge_eV": 0.645, "optical_mass_in_electron_masses": 0.262, "unscreened_plasma_energy_eV": 1.34}, "undoped_in_a_uniform_background": {"gap_change_eV": 0.004, "fermi_level_below_the_valence_edge_eV": 0.214, "absorption_edge's_rise_eV": 0.396, "optical_mass_in_electron_masses": 0.261, "unscreened_plasma_energy_eV": 1.34}, "undoped_with_rigid_bands": {"fermi_level_below_the_valence_edge_eV": 0.214, "absorption_edge's_rise_eV": 0.398, "optical_mass_in_electron_masses": 0.26, "unscreened_plasma_energy_eV": 1.35, "states_at_the_fermi_level_per_eV_cm3": 2.6e+21}, "rigid_bands'_change_with_spin_orbit_coupling": {"fermi_level's_depth_eV": 0.088, "optical_mass_percent": 20}}, "band_at_the_fermi_surface": {"slope_over_the_undoped_band's": 0.99, "at_each_pair_of_k_points": [0.99, 0.99, 0.99, 0.99], "with_only_the_seven_nearest_put_down_to_the_array": 0.99, "with_the_array's_own_slowing": 0.99, "weight_kept_percent": 99, "on_the_dopant_percent": 0.7, "mostly_in_its_shell": "p", "on_the_replaced_atom_when_undoped_percent": 0.8}, "scattering_potential_for_holes_eV_ang3": 16.0, "notes": ["It's given no absorption edge with the dopant, since the conduction band wasn't followed at that transition's k-point.", "In this method the undoped conduction band has another state 0.06 eV further into the gap than the edge that is followed, and so a narrower gap than is given."]}, "TASK, a meta-GGA made for band gaps": {"k_mesh": "5×5×5, through Γ", "spin": "It was run without spin.", "outcome": "Each dopant gives 1 free hole to the host's valence band, or 3.4×10²⁰ cm⁻³.", "undoped_gap_eV": 0.785, "gap_change_eV": -0.021, "conduction_edge": {"shift_eV": 0.01, "weight_kept_percent": 99, "on_the_dopant_percent": 0.4}, "valence_edge": {"shift_eV": 0.031, "weight_kept_percent": 100, "on_the_dopant_percent": 0.7}, "next_valleys": [{"band": "conduction", "at": "Γ", "from_the_edge_when_undoped_eV": -0.077, "change_eV": -0.002}, {"band": "conduction", "at": "0.81 of the way from Γ to X", "from_the_edge_when_undoped_eV": 0.439, "change_eV": 0.007}], "free_holes": {"with_the_dopant": {"fermi_level_below_the_valence_edge_eV": 0.233, "fermi_level_below_the_conduction_edge_eV": 0.997, "optical_mass_in_electron_masses": 0.245, "unscreened_plasma_energy_eV": 1.39}, "undoped_in_a_uniform_background": {"gap_change_eV": 0.004, "fermi_level_below_the_valence_edge_eV": 0.235, "absorption_edge's_rise_eV": 0.423, "optical_mass_in_electron_masses": 0.244, "unscreened_plasma_energy_eV": 1.39}, "undoped_with_rigid_bands": {"fermi_level_below_the_valence_edge_eV": 0.235, "absorption_edge's_rise_eV": 0.424, "optical_mass_in_electron_masses": 0.243, "unscreened_plasma_energy_eV": 1.39, "states_at_the_fermi_level_per_eV_cm3": 2.3e+21}}, "band_at_the_fermi_surface": {"slope_over_the_undoped_band's": 0.99, "at_each_pair_of_k_points": [0.99, 0.99, 0.99, 0.99], "with_only_the_seven_nearest_put_down_to_the_array": 0.99, "with_the_array's_own_slowing": 0.99, "weight_kept_percent": 99, "on_the_dopant_percent": 0.7, "mostly_in_its_shell": "p", "on_the_replaced_atom_when_undoped_percent": 0.8}, "scattering_potential_for_holes_eV_ang3": 18.0, "notes": ["It's given no absorption edge with the dopant, since the conduction band wasn't followed at that transition's k-point.", "In this method the undoped conduction band has another state 0.08 eV further into the gap than the edge that is followed, and so a narrower gap than is given."]}, "LAK, a meta-GGA made for gaps and bonding": {"k_mesh": "5×5×5, through Γ", "spin": "It was run without spin.", "outcome": "Each dopant gives 1 free hole to the host's valence band, or 3.4×10²⁰ cm⁻³.", "undoped_gap_eV": 0.754, "gap_change_eV": -0.019, "conduction_edge": {"shift_eV": 0.012, "weight_kept_percent": 99, "on_the_dopant_percent": 0.6}, "valence_edge": {"shift_eV": 0.031, "weight_kept_percent": 99, "on_the_dopant_percent": 0.7}, "next_valleys": [{"band": "conduction", "at": "Γ", "from_the_edge_when_undoped_eV": 0.032, "change_eV": -0.006}, {"band": "conduction", "at": "0.81 of the way from Γ to X", "from_the_edge_when_undoped_eV": 0.3, "change_eV": 0.009}], "free_holes": {"with_the_dopant": {"fermi_level_below_the_valence_edge_eV": 0.206, "fermi_level_below_the_conduction_edge_eV": 0.942, "optical_mass_in_electron_masses": 0.274, "unscreened_plasma_energy_eV": 1.31}, "undoped_in_a_uniform_background": {"gap_change_eV": 0.002, "fermi_level_below_the_valence_edge_eV": 0.208, "absorption_edge's_rise_eV": 0.371, "optical_mass_in_electron_masses": 0.273, "unscreened_plasma_energy_eV": 1.31}, "undoped_with_rigid_bands": {"fermi_level_below_the_valence_edge_eV": 0.209, "absorption_edge's_rise_eV": 0.375, "optical_mass_in_electron_masses": 0.272, "unscreened_plasma_energy_eV": 1.32, "states_at_the_fermi_level_per_eV_cm3": 2.6e+21}}, "band_at_the_fermi_surface": {"slope_over_the_undoped_band's": 0.99, "at_each_pair_of_k_points": [0.99, 0.99, 0.99, 0.99], "with_only_the_seven_nearest_put_down_to_the_array": 0.99, "with_the_array's_own_slowing": 0.99, "weight_kept_percent": 99, "on_the_dopant_percent": 0.7, "mostly_in_its_shell": "p", "on_the_replaced_atom_when_undoped_percent": 0.8}, "scattering_potential_for_holes_eV_ang3": 16.0, "notes": ["It's given no absorption edge with the dopant, since the conduction band wasn't followed at that transition's k-point."]}, "no_result": {"HSE06": "It wasn't run in this cell."}, "agreement": "The methods agree on the number of free carriers. At the undoped lattice the gap narrows in r²SCAN, TASK and LAK. Against the rigid bands', the optical mass changes by no more than 8% in r²SCAN, TASK and LAK."}, "run_times": ["PBEsol relaxation of a doped cell in VASP, 6 runs (64 atoms): 227 to 596 s each on 8 vCPUs (AMD EPYC, Intel Xeon).", "r²SCAN relaxation of a doped cell in VASP (64 atoms): 468 s on 16 vCPUs (AMD EPYC).", "r²SCAN relaxation of a doped cell in VASP, 2 runs (64 to 128 atoms): 781 to 1,228 s each on 32 vCPUs (AMD EPYC, Intel Xeon).", "r²SCAN bands of the doped cell in VASP (128 atoms): 1,379 s on 32 vCPUs (AMD EPYC).", "r²SCAN stress of the doped cell in VASP (128 atoms): 1,644 s on 32 vCPUs (Intel Xeon).", "r²SCAN stress of the undoped cell in VASP (128 atoms): 1,614 s on 32 vCPUs (Intel Xeon).", "r²SCAN bands of the undoped cell in VASP (128 atoms): 1,005 s on 32 vCPUs (Intel Xeon).", "r²SCAN bands of the undoped cell with carriers in a uniform background in VASP (128 atoms): 1,754 s on 32 vCPUs (AMD EPYC).", "TASK bands of the doped cell in VASP (128 atoms): 1,003 s on 32 vCPUs (Intel Xeon).", "TASK bands of the undoped cell in VASP (128 atoms): 1,627 s on 32 vCPUs (AMD EPYC).", "TASK bands of the undoped cell with carriers in a uniform background in VASP (128 atoms): 1,844 s on 32 vCPUs (Intel Xeon).", "LAK bands of the doped cell in VASP (128 atoms): 1,270 s on 32 vCPUs (AMD EPYC).", "LAK bands of the undoped cell in VASP (128 atoms): 2,562 s on 32 vCPUs (AMD EPYC).", "LAK bands of the undoped cell with carriers in a uniform background in VASP (128 atoms): 1,903 s on 32 vCPUs (AMD EPYC)."]}